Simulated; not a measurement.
{"material": "amorphous Ga₅₀Sn₅₀ oxide", "family": "amorphous oxide semiconductors", "design": {"base": "Ga", "second": "Sn", "second_percent": 50, "third": null, "third_percent": 0, "fourth": null, "fourth_percent": 0}, "nominal_atomic_percent": {"Ga": 18.18, "O": 63.64, "Sn": 18.18}, "method": "One cell of this glass, which learned potentials quenched from the melt and DFT then relaxed. One cell's values scatter about the glass's. Springs kept the hot anions from pairing. So fast a quench leaves more disorder than a real glass has, and the composition may really crystallise or unmix. VASP then calculated the cells in r²SCAN+rVV10 at one k-point, without spin. A cell counts as relaxed if no force is over 0.15 eV/Å. A learned potential proposes how the ions follow a strain or a field, and directions in which it slides are pinned. That can leave one cell's modulus a fifth too high. The moduli are Voigt's averages, an upper bound. Neighbours are counted within 1.32 times the cation's usual distance to its three nearest anions, and their means are over the cations. The mean bond length averages each kind of bond's median. The formation energy is from the elements' crystals and molecules, whose runs had their own cutoff and k-meshes, with no correction. The electrons' responses are plain r²SCAN's. The spectrum is of independent electrons on a finer mesh, with the empty bands raised by HSE06's shift. Tauc's line is fitted where α is 30,000 to 200,000 per cm, and no gap is given where it ends well below the cells' lowest transitions. The index is at 633 nm, from ε∞ in a finite field, with that spectrum's dispersion.", "check_against_measurements": {"summary": "Against measurements on dense films and bulk glasses of oxides and oxynitrides, this method's mean error, and its root-mean-square error in a change, were: density 1% low and 5% (45 cases); Young's modulus 18% low and 21% (29 cases); index 1% high and 3% (34 cases); dielectric constant κ 3% low and 37% (76 cases); Tauc gap 13% low and 23% (31 cases, and 1 with no value). Over amorphous materials of all sorts, they were 1% high and 2% for 50 bond lengths, and 1% high and 13% for 53 coordination numbers. No formation energy or thermal conductivity was compared.", "properties": {"density": {"bar": "met", "least_change_taken_as_resolved": "12%"}, "Young's modulus": {"bar": "missed, with an error in a change of 21% (23% among films), against a bar of 11% and 64% for predicting no change", "least_change_taken_as_resolved": "26%"}, "refractive index": {"bar": "missed, with an error in a change of 4.1% among films, against a bar of 3.5% and 19% for predicting no change", "least_change_taken_as_resolved": "7%"}, "dielectric constant κ": {"bar": "missed, with an error in a change of 37% (45% among films), against a bar of 15% and 90% for predicting no change", "least_change_taken_as_resolved": "57%"}, "mean bond length": {"bar": "missed, with an error in a change of 2.7% among films, against a bar of 2% and 22% for predicting no change", "least_change_taken_as_resolved": "4%"}, "mean coordination number": {"bar": "missed, with an error in a change of 13% (15% among films), against a bar of 10% and 69% for predicting no change", "least_change_taken_as_resolved": "17%"}}}, "atoms_in_the_cell": {"Ga": 18, "O": 63, "Sn": 18}, "density_g_per_cm3": 6.064, "youngs_modulus_gpa": 122.142, "mean_coordination": 5.361, "mean_bond_length_angstrom": 1.997, "formation_energy_ev_per_atom": -1.839, "bulk_modulus_gpa": 107.274, "shear_modulus_gpa": 46.611, "failures": [], "structure_from_the_learned_potential": {"cubic_cell_side_angstrom": 10.65, "positions_angstrom": {"Ga": [[9.616, 9.848, 4.329], [1.751, 0.003, 2.654], [1.231, 10.145, 7.038], [1.823, 4.732, 5.856], [6.73, 6.538, 9.061], [10.053, 2.238, 2.99], [4.434, 9.099, 10.066], [0.292, 4.847, 1.256], [7.755, 4.297, 6.799], [5.853, 6.99, 1.161], [0.863, 6.736, 9.11], [4.8, 7.893, 3.999], [6.934, 9.134, 2.705], [10.216, 2.657, 5.98], [0.508, 3.851, 8.782], [6.917, 2.033, 2.497], [1.36, 9.609, 10.471], [9.99, 6.693, 5.958]], "O": [[4.032, 3.542, 4.087], [8.444, 2.61, 6.735], [6.597, 2.766, 10.466], [8.171, 0.699, 9.635], [5.941, 2.466, 7.575], [8.881, 9.377, 2.569], [0.218, 8.179, 10.067], [0.043, 0.514, 3.156], [2.786, 1.302, 3.437], [7.56, 4.828, 8.501], [0.646, 3.042, 1.869], [3.209, 6.86, 3.713], [2.865, 8.368, 0.219], [9.975, 9.93, 7.93], [6.418, 10.588, 7.369], [10.498, 0.231, 0.157], [0.337, 1.385, 7.044], [6.079, 3.708, 2.17], [1.65, 3.256, 4.726], [5.165, 8.436, 2.208], [7.446, 7.307, 2.081], [6.504, 5.408, 0.081], [0.278, 6.75, 1.723], [2.881, 0.303, 6.517], [3.086, 3.023, 6.918], [4.322, 5.922, 1.269], [5.113, 5.879, 8.356], [4.093, 3.347, 9.43], [3.592, 2.752, 1.156], [0.36, 4.218, 6.982], [0.602, 9.607, 5.261], [9.037, 8.112, 5.173], [7.445, 7.747, 7.707], [10.287, 7.051, 7.738], [4.172, 8.977, 8.256], [5.835, 7.928, 10.194], [9.673, 3.259, 4.392], [6.754, 0.249, 1.877], [0.905, 6.307, 5.105], [8.46, 0.47, 4.898], [4.696, 0.401, 9.978], [3.41, 5.497, 6.351], [9.538, 2.995, 9.285], [9.07, 4.904, 1.227], [2.042, 5.081, 1.928], [1.317, 2.392, 9.499], [2.33, 0.227, 0.886], [1.682, 8.796, 2.777], [1.736, 10.565, 8.925], [8.439, 8.989, 0.027], [0.416, 5.166, 10.018], [6.867, 2.629, 4.259], [6.035, 4.478, 6.092], [5.131, 7.794, 6.192], [6.052, 6.356, 4.145], [8.647, 2.013, 1.772], [2.126, 8.262, 6.79], [2.537, 6.247, 8.905], [8.576, 6.675, 9.874], [6.462, 8.959, 4.484], [5.108, 0.908, 5.301], [3.673, 9.257, 4.672], [8.395, 5.723, 5.819]], "Sn": [[3.275, 1.88, 5.318], [9.14, 7.32, 1.073], [4.614, 4.085, 7.546], [9.077, 8.387, 8.78], [7.158, 7.43, 5.658], [1.93, 8.141, 4.763], [6.347, 1.232, 9.074], [5.806, 4.388, 4.091], [10.275, 1.056, 8.961], [7.025, 1.354, 5.892], [2.984, 1.606, 10.165], [8.157, 4.137, 10.292], [2.461, 3.281, 2.776], [3.664, 7.12, 7.559], [4.636, 9.864, 6.416], [8.669, 0.106, 0.963], [4.977, 4.102, 0.464], [2.548, 7.05, 1.799]]}}, "structure_relaxed_by_dft": {"cubic_cell_side_angstrom": 10.641, "positions_angstrom": {"Ga": [[9.622, 9.835, 4.324], [1.752, 10.632, 2.655], [1.243, 10.139, 7.049], [1.838, 4.712, 5.852], [6.733, 6.533, 9.061], [10.022, 2.242, 2.988], [4.432, 9.097, 10.07], [0.281, 4.832, 1.27], [7.752, 4.28, 6.799], [5.841, 6.977, 1.16], [0.874, 6.732, 9.107], [4.798, 7.884, 3.999], [6.927, 9.134, 2.702], [10.229, 2.674, 5.954], [0.51, 3.865, 8.776], [6.893, 2.035, 2.468], [1.364, 9.605, 10.466], [9.988, 6.67, 5.952]], "O": [[4.004, 3.554, 4.101], [8.446, 2.587, 6.728], [6.572, 2.752, 10.463], [8.172, 0.711, 9.612], [5.934, 2.467, 7.559], [8.891, 9.361, 2.55], [0.219, 8.175, 10.064], [0.039, 0.515, 3.157], [2.791, 1.288, 3.438], [7.555, 4.816, 8.505], [0.642, 3.016, 1.857], [3.21, 6.847, 3.713], [2.858, 8.35, 0.22], [10.008, 9.922, 7.94], [6.43, 10.579, 7.356], [10.495, 0.238, 0.143], [0.347, 1.388, 7.031], [6.034, 3.706, 2.16], [1.616, 3.22, 4.73], [5.147, 8.441, 2.202], [7.439, 7.304, 2.08], [6.487, 5.397, 0.093], [0.274, 6.743, 1.73], [2.9, 0.309, 6.54], [3.07, 3.043, 6.896], [4.288, 5.925, 1.246], [5.113, 5.872, 8.358], [4.082, 3.335, 9.405], [3.562, 2.751, 1.143], [0.346, 4.238, 6.971], [0.62, 9.608, 5.261], [9.04, 8.111, 5.169], [7.443, 7.749, 7.698], [10.282, 7.044, 7.736], [4.187, 8.968, 8.25], [5.842, 7.925, 10.186], [9.637, 3.291, 4.376], [6.751, 0.243, 1.861], [0.915, 6.292, 5.092], [8.447, 0.471, 4.861], [4.699, 0.404, 9.962], [3.416, 5.508, 6.342], [9.522, 3.008, 9.279], [9.044, 4.887, 1.251], [2.032, 5.068, 1.967], [1.305, 2.396, 9.494], [2.344, 0.226, 0.895], [1.672, 8.772, 2.782], [1.792, 10.563, 8.933], [8.423, 8.993, 0.012], [0.419, 5.169, 10.032], [6.852, 2.628, 4.241], [6.027, 4.474, 6.082], [5.136, 7.775, 6.186], [6.059, 6.35, 4.129], [8.631, 2.024, 1.743], [2.123, 8.25, 6.805], [2.545, 6.207, 8.897], [8.575, 6.669, 9.878], [6.463, 8.964, 4.49], [5.106, 0.906, 5.287], [3.663, 9.248, 4.682], [8.386, 5.716, 5.819]], "Sn": [[3.269, 1.864, 5.318], [9.136, 7.335, 1.078], [4.61, 4.089, 7.534], [9.076, 8.38, 8.768], [7.159, 7.421, 5.653], [1.932, 8.125, 4.773], [6.345, 1.234, 9.054], [5.792, 4.382, 4.083], [10.251, 1.082, 8.944], [7.022, 1.353, 5.868], [2.973, 1.591, 10.139], [8.138, 4.123, 10.302], [2.447, 3.26, 2.778], [3.671, 7.114, 7.566], [4.647, 9.85, 6.413], [8.671, 0.112, 0.954], [4.942, 4.104, 0.452], [2.533, 7.037, 1.801]]}}, "run_times": ["melt and quench on the learned potential PET-MAD-S 1.6 (with VASP's single points, to correct its pressure), 6 runs (99 atoms): 3,207 to 5,230 s each on 16 vCPUs (AMD EPYC, Intel Xeon).", "r²SCAN+rVV10 relaxation in VASP, 6 runs (99 atoms): 564 to 1,114 s each on 16 vCPUs (AMD EPYC, Intel Xeon).", "r²SCAN response to a field in VASP, 4 runs (99 atoms): 1,445 to 2,842 s each on 16 vCPUs (AMD EPYC, Intel Xeon).", "r²SCAN+rVV10 force constants in VASP, 4 runs (99 atoms): 1,312 to 8,854 s each on 16 vCPUs (AMD EPYC, Intel Xeon).", "r²SCAN+rVV10 elastic constants in VASP, 6 runs (99 atoms): 2,142 to 3,787 s each on 16 vCPUs (AMD EPYC, Intel Xeon).", "HSE06 levels in VASP, 4 runs (99 atoms): 370 to 386 s each on 16 vCPUs (AMD EPYC).", "r²SCAN optical spectrum in VASP, 4 runs (99 atoms): 1,282 to 2,726 s each on 16 vCPUs (AMD EPYC)."]}